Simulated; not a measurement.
{"formula": "Rb2Nd(NO3)5·4H2O", "space_group": "Cc", "property": "effective masses", "method": {"name": "r²SCAN without spin–orbit coupling or phonons, as the bare bands' conductivity masses, averaged over each edge's carriers at 300 K", "program": "Our DFT code and BoltzTraP2 26.3.1"}, "notes": ["A carrier's mass is the harmonic mean over directions.", "The distance to the next band is the least at one k-point, among the states within 0.1 eV of the edge.", "A density-of-states mass gives the effective density of states at 300 K, and can lie under the conductivity mass where a band isn't parabolic.", "Real 4f levels, which are left out, can lie within the gap, and then take the place of a band edge.", "Values are capped at 50 mₑ. A heavier mass is only rough, and the interpolation's noise can make it far too light.", "Coordinates of k are in the reciprocal axes of the conventional cell.", "The remaining notes are on the crystal's structure and ground state.", "Nd is calculated as trivalent, with its 4f electrons held in the core, so their moment and levels are left out. Its PAW file is pslibrary's, regenerated with an added f projector that was set by agreement with VASP.", "The gap in r²SCAN is usually too narrow, but the 4f levels that are left out, above all Pr's and Tb's, can really lie inside a wide gap, and make the real one narrower still."], "caution": "Some of these results are doubtful; see the notes after them.", "structure": {"cell": {"a": 10.958, "b": 8.892, "c": 17.946, "beta": 102.29}, "sites": [["Rb", "4a", -0.0011, 0.1019, -0.008], ["Rb", "4a", 0.0822, 0.3945, 0.5425], ["Nd", "4a", 0.2802, 0.0609, 0.2259], ["N", "4a", 0.2674, 0.0488, 0.8856], ["N", "4a", 0.2693, 0.3384, 0.3216], ["N", "4a", 0.2734, 0.287, 0.7218], ["N", "4a", 0.3006, 0.0965, 0.577], ["N", "4a", 0.3045, 0.3149, 0.1134], ["H", "4a", -0.0024, 0.0331, 0.6812], ["H", "4a", 0.0622, 0.4015, 0.8805], ["H", "4a", 0.0701, 0.1444, 0.3885], ["H", "4a", 0.065, 0.3589, 0.753], ["H", "4a", 0.0666, 0.4682, 0.2637], ["H", "4a", 0.1788, 0.3636, 0.9419], ["H", "4a", 0.4613, 0.2429, 0.8884], ["H", "4a", 0.4929, 0.3629, 0.6992], ["O", "4a", 0.0166, 0.1861, 0.4199], ["O", "4a", 0.0165, 0.4421, 0.767], ["O", "4a", 0.0451, 0.06, 0.1833], ["O", "4a", 0.0896, 0.3753, 0.934], ["O", "4a", 0.1783, 0.3058, 0.267], ["O", "4a", 0.1807, 0.0289, 0.3456], ["O", "4a", 0.1857, 0.2121, 0.7399], ["O", "4a", 0.1977, 0.0946, 0.5988], ["O", "4a", 0.2049, 0.2419, 0.1095], ["O", "4a", 0.2598, 0.1012, 0.9476], ["O", "4a", 0.26, 0.4198, 0.7034], ["O", "4a", 0.265, 0.4457, 0.3636], ["O", "4a", 0.3186, 0.1852, 0.5281], ["O", "4a", 0.3171, 0.406, 0.064], ["O", "4a", 0.3624, 0.0705, 0.8574], ["O", "4a", 0.3637, 0.2537, 0.3304], ["O", "4a", 0.3743, 0.2177, 0.7218], ["O", "4a", 0.3831, 0.0053, 0.6093], ["O", "4a", 0.392, 0.2902, 0.1708]], "relaxed_in": "r²SCAN", "starting_structure": "a calculated one from the Materials Project"}, "values": {"electron_mass_mₑ": "over 50", "electron_masses_by_direction_mₑ": {"at 5° from [10−1]": 42, "at 22° from [101]": "over 50", "along b": "over 50"}, "electron_density_of_states_mass_mₑ": 19, "effective_density_of_conduction_states_at_300_K_per_cm3": 2.1e+21, "conduction_bottom_at": "near k = (0.48, 0.04, 0.23)", "distance_to_the_next_conduction_band_eV": 0.0, "hole_mass_mₑ": 47, "hole_masses_by_direction_mₑ": {"at 3° from [101]": 33, "at 25° from [10−1]": "over 50", "along b": "over 50"}, "hole_density_of_states_mass_mₑ": 15, "effective_density_of_valence_states_at_300_K_per_cm3": 1.4e+21, "valence_top_at": "zone-boundary point k = (1, 0, 0)", "distance_to_the_next_valence_band_eV": 0.0}, "ground_state": {"method": "r²SCAN", "program": "our DFT code", "energy_above_hull_meV_per_atom": 4, "magnetic_order_without_4f_moments": "none"}, "notes_on_the_results": {"notes": ["Electrons, whose edge lies at a point near k = (0.48, 0.04, 0.23): 41.7 mₑ at 5° from [10−1], 51 at 22° from [101] and 190 along b, with a harmonic mean of 61. Their density-of-states mass, with all bands and valleys, is 19.3 mₑ. At the edge's own wavevector, the next band lies 0.03 eV higher. Among the states within 0.1 eV of the edge, that vertical distance falls to zero.", "Holes, whose edge lies at the zone-boundary point k = (1, 0, 0): 33.4 mₑ at 3° from [101], 52 at 25° from [10−1] and 67 along b, with a harmonic mean of 46.7. Their density-of-states mass, with all bands and valleys, is 14.9 mₑ. At the edge's own wavevector, the next band lies 0.04 eV lower. Among the states within 0.1 eV of the edge, that vertical distance falls to zero.", "The interpolation failed our checks on a uniform k-mesh of 72 points, so these masses are from one of 540, with any finer points near the band edges."], "on_the_method": {"known_error": "We have no test on bands as narrow as its electrons' and holes', whose masses depend strongly on the functional, and whose real carriers often hop as small polarons."}}, "run_times": {"this_property": ["Our DFT code, r²SCAN single point with band energies, 17 runs (70 atoms, 15 k-points): from 13 s (bands at 1 k-point) to 5.7 min (bands at 320 k-points) on 16 vCPUs (AMD EPYC), summing to 48 min.", "BoltzTraP2, band interpolation and Boltzmann transport, 3 runs (70 atoms, 20 bands): from 3 s (117 irreducible k-points) to 18 s (960 irreducible k-points) on 4 vCPUs (AMD EPYC), summing to 25 s.", "Together these used 13 vCPU-hours."]}}